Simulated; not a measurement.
{"formula": "Li2CaCeTe4", "space_group": "P2/m", "property": "refractive index and optical absorption", "method": {"name": "r²SCAN+rVV10 by independent particles, moved to HSE06's gap, without excitons, local fields, phonons or spin–orbit coupling", "program": "dft", "known_error": "In our tests on 54 crystals with direct gaps over 1.2 eV, it missed the refractive index measured below the gap by 3% on average, while Abbe numbers were about a quarter too high, and absorption near the edge was often only half the measured."}, "notes": ["The onsets share the error of HSE06's gap. In our three tests on gaps that end in an empty f level, HSE06 without spin–orbit coupling lay 0 to 1.1 eV above the measured optical gap.", "Coordinates of k are in the reciprocal axes of the conventional cell.", "The remaining notes are on the crystal's structure and ground state.", "r²SCAN leaves the 4f electron of trivalent Ce at the Fermi level, which can make an insulator a metal. A partly filled 4f shell has several states in r²SCAN, and a calculation can end in one that is up to 0.1 eV per atom above the lowest.", "Without spin–orbit coupling, a narrow gap in r²SCAN+rVV10 of a compound of Sb, Te, Hg or Tl can be too wide as well as too narrow.", "With spin–orbit coupling a gap in r²SCAN+rVV10 is usually too narrow, so it needn't be nearer the real one than the gap without."], "caution": "Some of these results are doubtful; see the notes after them.", "structure": {"cell": {"a": 7.393, "b": 4.424, "c": 7.577, "beta": 109.61}, "sites": [["Li", "1a", 0, 0, 0], ["Li", "1f", 0, 0.5, 0.5], ["Ca", "1e", 0.5, 0.5, 0], ["Ce", "1g", 0.5, 0, 0.5], ["Te", "2m", 0.2428, 0, 0.7405], ["Te", "2n", 0.2414, 0.5, 0.2539]], "relaxed_in": "r²SCAN+rVV10", "starting_structure": "a calculated one from the Alexandria database"}, "values": {"refractive_index_at_long_wavelengths": 2.87, "electronic_permittivity": 8.26, "refractive_index_at_589_nm": 3.88, "refractive_index_at_589_nm_by_polarisation": {"perpendicular to the ab plane": 3.71, "along b": 3.88, "along a": 4.03}, "birefringence_at_long_wavelengths": 0.187, "birefringence_at_589_nm": 0.328, "abbe_number": null, "onset_of_direct_absorption_at_1_per_μm_eV": 1.58, "onset_above_band_gap_eV": 0.5, "onset_of_direct_absorption_at_10_per_μm_eV": 1.96, "direct_absorption_at_589_nm_per_μm": 27, "efficiency_of_an_ideal_solar_cell_0.5_μm_thick_by_direct_absorption_percent": 19.2}, "ground_state": {"method": "r²SCAN+rVV10", "program": "dft", "energy_above_hull_meV_per_atom": 91, "magnetic_order": "none"}, "notes_on_the_results": {"notes": ["Every transition is moved up by 0.88 eV, which makes the least direct gap 1.42 eV, as in HSE06. The band gap in HSE06 is 1.07 eV, and without phonons nothing is absorbed between the two.", "The transition across r²SCAN+rVV10's least direct gap, at a point near k = (0.09, 0.07, −0.15), is forbidden or nearly so: its Kane energy 2|p|²/m is under 0.01 eV. The first transition at that point whose mean Kane energy is 1 eV or more lies 2.36 eV higher.", "The polarisations' onsets lie close together: their spread, from where one reaches 1 per μm to where all do, is 0.05 eV.", "Up to 8 eV, the mean ε₂, smoothed by 0.1 eV, has peaks of 10 at 2.2 eV, 7.0 at 4.2 eV and 10 at 6.8 eV.", "Light of 589 nm lies above the direct gap, so the index there is the real part of a complex one, which we haven't tested and which can change fast with the wavelength. The mean index doesn't rise from 656 nm to 486, where it is 3.71 and 2.52, so it has no Abbe number.", "Sunlight (AM1.5G) offers 44.8 mA/cm² above the band gap of 1.07 eV, of which a film 500 nm thick on a mirror, with no reflection at its front, absorbs 27.2 by direct transitions. With only the radiative loss of a perfect absorber with that gap, a film's efficiency would be 19.2%. With so indirect a gap a real film also absorbs with a phonon's help, as silicon does, and could be far more efficient. That is as uncertain as the absorption near the edge.", "The shift exceeds the gap that it corrects, so the strength of the absorption near the edge is uncertain. If p, d or f levels of Te form a band edge, spin–orbit coupling mixes them, which can brighten a weak or forbidden transition, though not one that parity forbids. r²SCAN+rVV10 misplaces the f levels of Ce, so the transitions from or to them are unreliable.", "Spin–orbit coupling, which is left out, narrows the least direct gap by 0.17 eV, and may move the onsets by as much. A solar cell's efficiency could be far from this one.", "The remaining notes are on the crystal's structure and ground state.", "Its Ce comes out tetravalent, with no moment, which is doubtful in a compound without N, O, F or Cl: in our tests Ce was trivalent in all 30 such compounds that had a gap and a measured structure, though most of their formulas ask for that. So the real crystal, if it exists, may have moments on Ce, and then a narrower gap or none, whatever the method's usual error."]}, "run_times": {"this_property": ["HSE06 single point with band energies (8 atoms, 72 k-points, bands at 7 k-points): 5.8 min on 16 vCPUs (Intel Xeon).", "r²SCAN+rVV10 single point with independent-particle optics (8 atoms, 128 k-points, 105 bands, k·p interpolation between the k-points): 1.8 min on 4 vCPUs (Intel Xeon).", "r²SCAN+rVV10 single point with independent-particle optics (8 atoms, 128 k-points, 1 k-point for the optics, 31 empty bands): 72 s on 4 vCPUs (Intel Xeon).", "Together these used 1.7 vCPU-hours."]}}